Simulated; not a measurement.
{"formula": "Pb3GeO5", "space_group": "P2_1", "property": "piezoelectric response", "method": {"name": "r²SCAN, from the Berry phases and stresses of strained cells, the Born charges and the vibrations at Γ, at 0 K", "program": "dft", "known_error": "In our tests of r²SCAN on three crystals like wurtzite, d₃₃ was 2 to 20% from the measured one, and a soft crystal's coefficients, or those whose electrons' and atoms' parts largely cancel, can be much further off."}, "notes": ["The coefficients are the independent ones of one domain, in Voigt's notation, with x along a and y in the plane of a and b. e is for a held strain, and d for a free crystal. Both change sign in the inverted crystal.", "The values leave out spin–orbit coupling.", "The remaining notes are on the crystal's structure and ground state.", "The gap in r²SCAN is typically 20 to 30% too narrow, by our tests.", "With spin–orbit coupling a gap in r²SCAN is usually too narrow, so it needn't be nearer the real one than the gap without."], "caution": "The crystal's structure or ground state is in some doubt; see the notes after the results.", "structure": {"cell": {"a": 5.314, "b": 10.552, "c": 5.543, "beta": 93.17}, "sites": [["Pb", "2a", 0.0058, 0, 0.019], ["Pb", "2a", 0.0146, 0.7332, 0.4953], ["Pb", "2a", 0.476, 0.2487, 0.0526], ["Ge", "2a", 0.4758, 0.0082, 0.5536], ["O", "2a", 0.1248, 0.6936, 0.8933], ["O", "2a", 0.2, 0.5434, 0.4029], ["O", "2a", 0.3332, 0.0691, 0.8109], ["O", "2a", 0.3296, 0.0904, 0.3058], ["O", "2a", 0.4265, 0.8446, 0.5323]], "relaxed_in": "r²SCAN", "starting_structure": "a measured one from the Crystallography Open Database"}, "values": {"largest_longitudinal_e_C_per_m2": 0.47, "largest_longitudinal_d_pC_per_N": 9.6, "largest_shear_d_pC_per_N": 9.5, "size_of_hydrostatic_d_pC_per_N": 6.9, "largest_longitudinal_g_mV_m_per_N": 84.0, "largest_thickness_coupling_k2_percent": 3.6, "largest_shear_thickness_coupling_k2_percent": 1.3, "largest_clamped_film_e31f_C_per_m2": 0.19, "largest_harvesting_figure_GPa": 0.31, "e_C_per_m2": {"e14": -0.09, "e16": -0.17, "e21": -0.19, "e22": -0.47, "e23": 0.03, "e25": 0.03, "e34": -0.22, "e36": 0.13}, "d_pC_per_N": {"d14": -3.0, "d16": -5.1, "d21": 0.0, "d22": -9.6, "d23": 2.7, "d25": 1.9, "d34": -8.6, "d36": 4.4}, "elastic_constants_GPa": {"C11": 56.1, "C12": 23.3, "C13": 8.1, "C22": 54.3, "C23": 15.7, "C33": 68.7, "C44": 26.5, "C55": 27.6, "C66": 32.9, "C15": 2.7, "C25": 2.3, "C35": 0.3, "C46": 1.8}}, "ground_state": {"method": "r²SCAN", "program": "dft", "energy_above_hull_meV_per_atom": 0, "magnetic_order": "none"}, "notes_on_the_results": {"notes": ["The longitudinal e is largest in size along b, at −0.47 C/m². Of that, +0.34 comes from the electrons with the atoms held, and −0.81 from the atoms' shifts, to which the vibration at 144 cm⁻¹ (49% Pb, 30% O and 21% Ge, by kinetic energy) gives −0.43.", "A plate's most nearly longitudinal thickness vibration has a coupling k² of up to 3.6%, with the plate's normal along b. Along it, the static permittivity with the cell held is 12.4, and the stiffness against stretching is 54 GPa. A shear thickness vibration's k² is up to 1.3%, with the normal along (x, y, z) = (0.10, 0.74, 0.67). Its motion is along (x, y, z) = (−0.24, 0.73, −0.64), with an e of 0.21 C/m² in size and a stiffness at zero field of 21.9 GPa. The static permittivity along that normal is 18.1.", "In a film that its substrate holds in the plane, the transverse coefficient e₃₁,f, which is the charge on its faces for a stretch in the plane, is up to 0.19 C/m² in size, with the film's normal along b. With that normal, e₃₁,f is +0.19 C/m² for a stretch along (x, y, z) = (0.28, 0.00, 0.96), against −0.01 for one across that. Of the +0.19, −0.24 comes from the electrons with the atoms held, and +0.43 from the atoms' shifts, to which the vibration at 116 cm⁻¹ (58% Pb and 36% O, by kinetic energy) gives +0.26. The harvesting figure e₃₁,f²/ε is up to 0.31 GPa, with the normal along b, where the film's relative permittivity is 12.9.", "In size, the largest longitudinal d is 9.6 pC/N, along b. The largest voltage coefficient g of a plate with electrodes on its faces, which is d over the free crystal's permittivity, both along its normal, is 84.0 mV m/N, along b. The largest shear coefficient of any cut is 9.5 pC/N in size, with the field along (x, y, z) = (0.00, 0.58, 0.81), and the shear in a plane that contains the field. The hydrostatic coefficient, which is the polarisation that an equal pressure on all sides gives, is 6.9 pC/N in size. For a field along the polar axis, in whichever sense gives the larger result, the least of the three principal strain coefficients is −3.0 pC/N.", "The remaining notes are on the crystal's structure and ground state.", "Learned potentials relaxed some other structures of this formula and put them higher, and DFT didn't calculate them, so one may still be lower."]}, "run_times": {"this_property": ["r²SCAN DFPT Γ-point phonons, permittivity and Born charges with their ground state (18 atoms, 48 k-points, further k-points of its own for the field's response): 83 s on 16 vCPUs (AMD EPYC).", "r²SCAN single point with Berry-phase polarisation, 5 runs (18 atoms, 75 k-points): 44 to 80 s each on 4 vCPUs (Intel Xeon), summing to 5.1 min.", "r²SCAN single point with Berry-phase polarisation, 4 runs (18 atoms, 75 k-points): 10 to 30 s each on 16 vCPUs, summing to 65 s.", "Together these used 60 vCPU-minutes."]}}